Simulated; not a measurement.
{"formula": "Fe2NiCuN", "space_group": "P4/mmm", "property": "electric field gradients and quadrupole couplings", "method": {"name": "r²SCAN", "program": "our DFT code", "known_error": "In our tests on 74 crystals, none a known magnet or with a U, 83 quadrupole couplings lay typically 10% from the measured ones, but small ones can be far off, and in four salts with nearly degenerate d orbitals Fe's Mössbauer splittings were mostly 1.6 to 3 times too large."}, "notes": ["The gradients are for atoms at rest. Vzz is the tensor's principal value of largest size. A coupling is the size of eQVzz/h, for the isotope's tabulated quadrupole moment Q (Stone, IAEA, INDC(NDS)-0833, 2021).", "The gradient at Ni is less sure than the known error says. In our repeats of gradients over 0.3 × 10²¹ V/m² that passed our other checks, our DFT code's and VASP's sizes differed by over a quarter at 17 of 48 sites of Ni and 12 of 44 of Ir, against 4% of all others.", "The gradients are those of the magnetic state, whose order, uneven filling of the orbitals or slight distortion can give a site a gradient or an asymmetry that the structure's symmetry forbids. Where it makes a site's atoms differ, the largest is given. An NQR line leaves out the hyperfine field of that order, which would split it.", "The remaining notes are on the crystal's structure and ground state.", "r²SCAN can give a metal moments that are too large, or that the real one lacks, and can choose the wrong order."], "caution": "Some of these results are doubtful; see the notes after them.", "structure": {"cell": {"a": 3.778, "c": 3.75}, "sites": [["Fe", "2e", 0, 0.5, 0.5], ["Ni", "1a", 0, 0, 0], ["Cu", "1c", 0.5, 0.5, 0], ["N", "1b", 0, 0, 0.5]], "relaxed_in": "r²SCAN", "starting_structure": "a calculated one from the Alexandria database"}, "values": {"sites": {"Fe": {"Vzz_1e21_V_per_m2": -9.12, "asymmetry": 0.33}, "Ni": {"Vzz_1e21_V_per_m2": -0.5, "asymmetry": 0.46, "isotope": "61Ni", "quadrupole_coupling_size_MHz": 1.98, "highest_NQR_line_MHz": 1.02}, "Cu": {"Vzz_1e21_V_per_m2": 1.18, "asymmetry": 0.42, "Vzz_axis": "along c", "isotope": "63Cu", "quadrupole_coupling_size_MHz": 6.3, "highest_NQR_line_MHz": 3.24}, "N": {"Vzz_1e21_V_per_m2": 1.07, "asymmetry": 0.66, "isotope": "14N", "quadrupole_coupling_size_MHz": 0.53, "highest_NQR_line_MHz": 0.485}}}, "ground_state": {"method": "r²SCAN", "program": "our DFT code", "energy_above_hull_meV_per_atom": 76, "magnetic_order": "ferromagnetic", "kind_of_order_is_decided_in_this_method": false}, "notes_on_the_results": {"notes": ["By Löwdin's projections, Cu's d orbitals hold 9.77 electrons, and dxy + dx²−y² − (dxz + dyz)/2 − dz² is +0.04, with z along the axis of Vzz. These counts move charge from anions to cations, so they compare only between sites with like neighbours, and to about 0.03 electron. A positive imbalance makes Vzz more positive, but uneven p orbitals, which aren't counted, often outweigh it.", "At Fe, Ni and N, a coarser mesh of k-points may change the gradient by up to a quarter, or by 0.04 × 10²¹ V/m² where it is small.", "The remaining notes are on the crystal's structure and ground state.", "The magnetic order is undecided, since the lowest states are too close to rank with confidence.", "A distortion to a lower symmetry strains the crystal by up to 2.8%, which is averaged out in the structure that is given."]}, "run_times": {"this_property": ["Our DFT code, r²SCAN single point with electric field gradients, 2 runs (10 atoms, spin-polarised): 85 s (1,728 k-points) and 2.3 min (3,630 k-points) on 16 vCPUs (AMD EPYC).", "Our DFT code, r²SCAN single point (10 atoms, 800 k-points, spin-polarised): 54 s on 16 vCPUs (AMD EPYC).", "Together these used 74 vCPU-minutes."]}}